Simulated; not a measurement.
{"title": "The resistivity that dilute Al adds to Au", "method": "Plane-wave PAW DFT in our DFT code, at 570 eV with a Fermi–Dirac smearing of 0.1 eV. In a small cell of 64 sites, r²SCAN relaxed each defect from one or more shaken starts with no symmetry, and the lowest end was searched for lower electronic and magnetic states in each functional but LAK, which is run without spin, and only where r²SCAN finds no moment. A moment that gains under 0.01 eV is dropped. That form, and up to two within 0.2 eV of it, were then relaxed with their symmetry held in a large cell of 216 sites at the crystal's own lattice, which chose between them. The resistivity is that of a lone defect in the infinite metal, to all orders in the large cell's self-consistent potential (on 4×4×4 k-points), and is averaged over its equivalent sites and orientations. One at.% is one defect for each 100 of the crystal's atoms. PBEsol, RPBE and LAK take the same structure, scaled to their own volume of the crystal. It's the cold, dilute limit, with no phonons, clusters or Kondo effect, and with no spin–orbit coupling unless that is named.", "our tests": "In our r²SCAN tests on about ten symmetric defects in six good metals, a denser mesh or a smearing of 0.04 eV changed the resistivity by at most 2%, and a cell of half the size by at most 4% (or 5% for one very weak scatterer). On 28 impurities' places, about twice as many fresh starts of the same kinds found nothing lower by more than about 0.01 eV, but other kinds of start often did. The functionals' spread is no bound on the error. Where H, B, C, N, O, F, P, S, Cl or Ar stands for a host atom, it was also searched from farther off that site. That found a lower form or pair at about one site in five, as their records say. Other guests had that search only in a few roomy hosts. About 600 of the searched sites also had a wider search in VASP, which led to a still lower form or pair at about 4% of them, so some of the rest probably have one too.", "lab check": "This method passed its lab check on elemental metals. The main method differed from the measured residual resistivities of 67 solutes and vacancies, in 12 elemental metals, by 30% on average, where our limit for passing is 35%. The 6 vacancies were off by a factor of 1.6 on average (5 too high), and the 12 solutes in cobalt by a factor of 1.6 on average (11 too low). The worst was a magnetic solute, too low by a factor of 4.9 in r²SCAN, but within a quarter in three other functionals. The main method differed from 6 less certain values, among them Ru's only two, by a factor of 2.3 on average. We found no measurement for Rh, Ir or a compound.", "host": {"formula": "Au", "structure": "fcc", "space group": "Fm-3m (225)", "a, b and c in r²SCAN, Å": [4.124, 4.124, 4.124]}, "defects": [{"defect": "Al on the Au site", "the added resistivity in the dilute limit, in µΩ·cm per at.%, as a mean over directions": {"r²SCAN": 1.84, "PBEsol": 1.76, "RPBE": 1.77, "LAK": 2.05}, "the methods' range, as % of their mean": 16, "that resistivity from the small cell, in r²SCAN": {"relaxed": 1.82, "with the host's atoms left on their sites": 1.44, "relaxed, with spin–orbit coupling": 1.98}, "the relaxed defect, in r²SCAN": {"nearest atoms' distances from it, Å (and those of their sites in the perfect crystal)": ["12 Au at 2.86 (2.92)"], "largest move of a host atom, Å": 0.05, "swelling of the crystal at a fixed number of sites, Å³, from the stress": -3.3, "Bader charge, e": 1.79}, "search": {"starts": 1}}], "series": ["The resistivity of Al in place of an atom in conductors for wiring", "The resistivity of foreign atoms on the Au site of Au"], "structures, in r²SCAN": {"crystal": {"primitive vectors, Å": [[0.0, 2.0622, 2.0622], [2.0622, 0.0, 2.0622], [2.0622, 2.0622, 0.0]], "atoms, Å": ["Au 0 0 0"], "supercell, in primitive vectors": [[6, 0, 0], [0, 6, 0], [0, 0, 6]]}, "Al on the Au site": {"place in the crystal, Å": [0.0, 0.0, 0.0], "nearest atoms, from there": ["Al 0 0 0", "Au 2.025 2.025 0", "Au -2.025 -2.025 0", "Au 2.025 0 2.025", "Au 0 -2.025 2.025", "Au -2.025 0 -2.025", "Au 0 2.025 -2.025", "Au 0 2.025 2.025", "Au -2.025 0 2.025", "Au -2.025 2.025 0", "Au 0 -2.025 -2.025", "Au 2.025 0 -2.025", "Au 2.025 -2.025 0", "Au 0 0 4.149", "Au 0 4.149 0", "Au -4.149 0 0", "Au 4.149 0 0", "Au 0 -4.149 0", "Au 0 0 -4.149"]}}, "run_times": ["r²SCAN relaxation of the perfect crystal in our DFT code (1 atoms): 6 s on 8 vCPUs (AMD EPYC).", "r²SCAN relaxations from several starts, without symmetry, in our DFT code (64 atoms): 751 s on 16 vCPUs (Intel Xeon 6975P-C).", "r²SCAN search for lower electronic states in our DFT code (64 atoms): 777 s on 16 vCPUs (Intel Xeon).", "PBEsol stresses of the perfect crystal, for its volume, in our DFT code (1 atoms): 8 s on 8 vCPUs (AMD EPYC).", "PBEsol search for lower electronic states in our DFT code (64 atoms): 365 s on 16 vCPUs (Intel Xeon).", "RPBE stresses of the perfect crystal, for its volume, in our DFT code (1 atoms): 7 s on 8 vCPUs (AMD EPYC).", "RPBE search for lower electronic states in our DFT code (64 atoms): 146 s on 16 vCPUs (AMD EPYC).", "r²SCAN relaxation in our DFT code (216 atoms): 315 s on 16 vCPUs (Intel Xeon).", "r²SCAN residual resistivity in our DFT code, in which at least one calculation stopped for want of memory: 731 s on 16 vCPUs (Intel Xeon).", "r²SCAN residual resistivity in our DFT code (216 atoms): 27 s on one H100.", "PBEsol residual resistivity in our DFT code (216 atoms): 1,383 s on 16 vCPUs (Intel Xeon).", "RPBE residual resistivity in our DFT code (216 atoms): 1,360 s on 16 vCPUs (Intel Xeon).", "LAK stresses of the perfect crystal, for its volume, in our DFT code (1 atoms): 8 s on 8 vCPUs (AMD EPYC).", "LAK residual resistivity in our DFT code, in which at least one calculation stopped for want of memory: 253 s on 16 vCPUs (Intel Xeon 6975P-C).", "LAK residual resistivity in our DFT code (216 atoms): 33 s on one H100.", "r²SCAN residual resistivity in our DFT code, 2 runs (64 atoms): 52 to 62 s each on 16 vCPUs (AMD EPYC 9755, Intel Xeon 6975P-C).", "r²SCAN+SOC residual resistivity in our DFT code (64 atoms): 805 s on 16 vCPUs (Intel Xeon).", "r²SCAN single point on the perfect supercell in our DFT code, 2 runs (64 to 216 atoms): 9 to 58 s each on 16 vCPUs (AMD EPYC).", "PBEsol single point on the perfect supercell in our DFT code (216 atoms): 45 s on 16 vCPUs (AMD EPYC).", "RPBE single point on the perfect supercell in our DFT code (216 atoms): 45 s on 16 vCPUs (AMD EPYC).", "r²SCAN stresses of the perfect crystal, for its volume, in our DFT code (1 atoms): 6 s on 8 vCPUs (AMD EPYC)."]}